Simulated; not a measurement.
{"formula": "FeCo3", "space_group": "P4/mmm", "property": "orbital make-up of the electronic states", "method": {"name": "r²SCAN, with Löwdin's projections of the states", "program": "our DFT code", "known_error": "In our tests on 61 crystals, our DFT code and VASP agreed within 0.05 eV on a centre and 1 point on a share nine times in ten, but another choice of orbitals often changes a share by 10 to 60% of itself, and typically moves a centre by 0.1 eV, or by 0.3 for an early metal's d and 0.7 for a metal's p."}, "notes": ["Our DFT code projects the states on free atoms' orbitals, made orthogonal by Löwdin's method, and our own script averages over energy, so counts and shares are approximate.", "A shell's centre is the mean energy of the middle 80% of its filled states, over all its element's atoms, and its marks are the means around their 10% and 90% points. Its count includes its share of the bonds, so a formally empty shell has one too.", "Energies are from the Fermi level, and states are counted down to −12 eV. A shell may have gaps between its marks, so its centre is a mean and needn't be a level. Weight in a distant band can pull a mark far out, and the centre too.", "Densities of states are of both spins, and are converged to about 5%, except beside narrow peaks and in dips. Those at the Fermi level are averaged over about 0.1 eV, so beside a steep edge they take in its tail.", "The rest of the states lies in shells that aren't named, such as most elements' outer s, or in no orbital, as between the atoms. Most metals' empty p shells aren't projected on, so their neighbours' counts and shares take in part of that weight.", "The remaining notes are on the crystal's structure and ground state.", "r²SCAN puts the magnetic metals Cr, Fe and Co too low in energy beside many of their compounds, so one that has been made can seem unstable, most of all where that element is among its competing phases.", "r²SCAN can give a metal moments that are too large, or that the real one lacks, and can choose the wrong order."], "caution": "The crystal's structure or ground state is in some doubt; see the notes after the results.", "values": {"filled_shells": {"Fe 3d": {"electrons_per_atom": 6.7, "centre_eV": -2.82, "lower_mark_eV": -4.9, "upper_mark_eV": -0.9}, "Co 3d": {"electrons_per_atom": 7.8, "centre_eV": -2.86, "lower_mark_eV": -5.0, "upper_mark_eV": -1.0}}, "states_at_the_fermi_level_per_eV_per_atom": 0.62, "mean_states_per_eV_per_atom_in_ranges_from_the_fermi_level": {"−1.5 to 0 eV": 1.02, "−0.3 to 0 eV": 0.57, "0 to 0.3 eV": 0.69, "0 to 1.5 eV": 0.97}, "shares_at_the_fermi_level_percent": {"Co 3d": 67, "Fe 3d": 18, "the rest": 15}, "states_at_the_fermi_level_per_eV_per_atom_of_its_element": {"Fe 3d": 0.45, "Co 3d": 0.55}}, "structure": {"cell": {"a": 2.473, "c": 7.252}, "sites": [["Fe", "1a", 0, 0, 0], ["Co", "1b", 0, 0, 0.5], ["Co", "2h", 0.5, 0.5, 0.261]], "relaxed_in": "r²SCAN", "starting_structure": "a calculated one from the Materials Project"}, "ground_state": {"method": "r²SCAN", "program": "our DFT code", "energy_above_hull_meV_per_atom": 110, "magnetic_order": "ferromagnetic"}, "notes_on_the_results": {"notes": ["Within 1.5 eV of the Fermi level the density of states, per eV and atom and averaged over about 0.1 eV, is highest (1.93) at the lower end of that range. Within 1.5 eV of the Fermi level it is lowest (0.54) at −0.15 eV.", "The remaining notes are on the crystal's structure and ground state.", "Another structure of this formula, one from the Materials Project in space group Pm-3m, lies 14 meV per atom below the crystal."]}, "run_times": {"this_property": ["Our DFT code, r²SCAN single point with density of states (4 atoms, 980 k-points, 6,084-point k-mesh for the density of states, spin-polarised): 44 s on 4 vCPUs (AMD EPYC)."]}}